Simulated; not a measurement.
{"formula": "PbCePdS3", "space_group": "P2_1/m", "property": "relaxed structure and formation energy", "method": {"name": "r²SCAN", "program": "dft", "known_error": "On compounds other than oxides and halides in our tests, it missed measured formation enthalpies by 0.06 eV per atom and volumes by 1.6% on average. Its competing phases and elements may have used any of our builds. Put on one zero, their energies agreed within 0.13 meV per atom in nine of ten, but about one magnetic run in fifty ended in another state."}, "notes": ["The values with spin–orbit coupling rest on a further run, with no atom moved and the spins started along c. All the others leave it out. In our tests on four compounds of Pb, formation energies lay 0.12 eV per atom below measured enthalpies on average without the coupling, and 0.03 below with it.", "The hull is built from a list of measured and predicted phases of these elements, in the same method. Most of those were relaxed by a learned potential and then loosely by DFT, which in a few left the potential's cell as it was.", "In our tests the cohesive energies of 22 transition metals missed by 0.4 eV per atom on average, and a compound carries its elements' errors in proportion.", "Without spin–orbit coupling, which lowers free atoms of Tl, Pb, Bi and Po, the cohesive energy is too high.", "A label such as S1 counts that element's sites, in the structure's order.", "Our list of phases has no other structure of this formula, so none was compared.", "r²SCAN leaves the 4f electron of trivalent Ce at the Fermi level, which can make an insulator a metal. A partly filled 4f shell has several states in r²SCAN, and a calculation can end in one that is up to 0.1 eV per atom above the lowest.", "r²SCAN can give a metal moments that are too large, or that the real one lacks, and can choose the wrong order.", "The moment on Ce is the spin alone, without the orbital moment, which opposes the spin and is usually larger."], "caution": "Some of these results are doubtful; see the notes after them.", "values": {"formation_energy_eV_per_atom": -1.249, "energy_above_hull_meV_per_atom": 89, "cohesive_energy_eV_per_atom": 4.54, "band_gap_eV": 0.0, "states_at_fermi_level_per_eV_per_atom": 0.43, "unenhanced_sommerfeld_coefficient_mJ_per_K2_per_mol_of_atoms": 1.02, "density_g_per_cm3": 6.15, "volume_Å3_per_atom": 24.73, "magnetic_order": "antiferromagnetic", "kind_of_order_is_decided_in_this_method": true, "net_moment_μB_per_formula_unit": 0.0, "formation_energy_with_spin_orbit_eV_per_atom": -1.204, "band_gap_with_spin_orbit_eV": 0.0, "states_at_fermi_level_with_spin_orbit_per_eV_per_atom": 0.45, "dimensions_of_bonding": 3, "is_polar": false, "nearest_neighbours_Å": {"Pd–S": 2.31, "Ce–S": 2.76, "Pb–S": 2.93}, "neighbours": {"Pb": "7 S at 2.93 to 3.35 Å and 1 Pd at 3.05 Å", "Ce": "6 S at 2.76 to 2.90 Å and 2 Pd at 3.50 Å [CeS₆ octahedron, angles 83 to 97°]", "Pd": "4 S (2 at 2.31, 1 at 2.65 and 1 at 3.12 Å, the nearest two 128° apart), 2 Pd at 2.69 Å, 1 Pb at 3.05 Å and 2 Ce at 3.50 Å", "S1": "2 Ce at 2.84 Å, 3 Pb (1 at 2.93 and 2 at 3.04 Å) and 1 Pd at 3.12 Å", "S2": "3 Ce (2 at 2.87 and 1 at 2.90 Å) and 2 Pb at 3.07 Å", "S3": "3 Pd (2 at 2.31 and 1 at 2.65 Å, the nearest two 128° apart), 1 Ce at 2.76 Å and 2 Pb at 3.35 Å"}, "lowest_mixture_of_other_formulas": [{"formula": "Ce2S3", "space_group": "Pnma", "share_of_atoms": 0.333, "formation_energy_eV_per_atom": -2.422, "structure_is_from": "the Materials Project"}, {"formula": "CePd3S4", "space_group": "Pm-3n", "share_of_atoms": 0.267, "formation_energy_eV_per_atom": -1.092, "structure_is_by_analogy": true}, {"formula": "PbS", "space_group": "Fm-3m", "share_of_atoms": 0.244, "formation_energy_eV_per_atom": -0.666, "structure_is_from": "the Materials Project"}, {"formula": "Pd3Pb2S2", "space_group": "Pmmn", "share_of_atoms": 0.156, "formation_energy_eV_per_atom": -0.494, "structure_is_by_analogy": true}], "energy_above_that_mixture_meV_per_atom": 89}, "structure": {"cell": {"a": 8.178, "b": 4.165, "c": 8.978, "beta": 103.93}, "sites": [["Pb", "2e", 0.1789, 0.25, 0.206], ["Ce", "2e", 0.6815, 0.25, 0.178], ["Pd", "2e", 0.1068, 0.25, 0.524], ["S", "2e", 0.0998, 0.25, 0.8696], ["S", "2e", 0.5652, 0.25, 0.846], ["S", "2e", 0.7768, 0.25, 0.4947]], "relaxed_in": "r²SCAN", "before_relaxation": {"source": "a calculated one from the Alexandria database", "space_group": "P2_1/m", "cell": {"a": 8.319, "b": 4.05, "c": 8.844, "beta": 103.46}, "sites": [["Pb", "2e", 0.1726, 0.25, 0.2306], ["Ce", "2e", 0.675, 0.25, 0.1782], ["Pd", "2e", 0.1128, 0.25, 0.5445], ["S", "2e", 0.1026, 0.25, 0.8506], ["S", "2e", 0.5657, 0.25, 0.8502], ["S", "2e", 0.7468, 0.25, 0.4899]]}}, "notes_on_the_results": {"notes": ["DFT reaches this structure both by itself and after a learned potential has taken the relaxation's first steps. No distortion of lower symmetry was looked for, except any that an order of spins or orbitals brings, so the crystal may be unstable against one.", "The states at the Fermi level are averaged over about 0.1 eV. Its bands overlap so little that this average may be what gives it most of them, so they and the Sommerfeld coefficient are only rough.", "Through its 7 S, Pb shares faces with 2 Pb, edges with 2 Pb, 4 Ce and 3 Pd, and corners with 6 Ce and 3 Pd. Through its 6 S, Ce shares edges with 4 Pb, 4 Ce and 2 Pd, and corners with 6 Pb and 1 Pd. Through its 4 S, Pd shares edges with 3 Pb, 2 Ce and 2 Pd, and corners with 3 Pb, 1 Ce and 2 Pd (Pd–S–Pd 128°).", "The formation energy is relative to fcc Pb, fcc Ce, fcc Pd (ferromagnetic in r²SCAN, unlike the real metal; the moments lower that metal by about 10 meV per Pd atom) and orthorhombic S₈.", "Any gap is under 0.05 eV, as the valence and conduction bands touch or nearly do.", "With spin–orbit coupling any gap is at most 0.05 eV."]}, "run_times": {"relaxation_and_ground_state": ["The learned potential PET-MAD, first guess at the structure, which DFT may not use (12 atoms): 8 s on 4 vCPUs (AMD EPYC).", "r²SCAN single point, 3 runs (12 atoms): from 25 s (36 k-points, spin-polarised) to 33 s (120 k-points, light settings) on 4 vCPUs (Intel Xeon), summing to 84 s.", "r²SCAN single point, 13 runs (spin-polarised): from 9 s (12 atoms, 120 k-points, light settings) to 94 s (24 atoms, 150 k-points) on 16 vCPUs (Intel Xeon), summing to 7.7 min.", "r²SCAN relaxation, 4 runs (spin-polarised): from 20 s (12 atoms, 48 k-points, 5 steps) to 4.8 min (24 atoms, 72 k-points, 13 steps) on 16 vCPUs (Intel Xeon), summing to 6.3 min.", "r²SCAN single point, 7 runs (spin-polarised, light settings): from 43 s to 2.0 min (both of those: 12 atoms, 120 k-points) on 16 vCPUs (Intel Xeon), summing to 7.5 min.", "r²SCAN single point with band energies (24 atoms, 150 k-points, bands at 197 k-points, spin-polarised): 3.4 min on 16 vCPUs (Intel Xeon).", "r²SCAN single point with density of states (24 atoms, 36 k-points, 288-point k-mesh for the density of states, spin-polarised): 2.4 min on 16 vCPUs (Intel Xeon).", "r²SCAN+SOC single point with density of states, with its SCF unconverged (24 atoms, 36 k-points, 288-point k-mesh for the density of states): 41 min on 16 vCPUs (Intel Xeon).", "r²SCAN+SOC single point with density of states (24 atoms, 36 k-points, 288-point k-mesh for the density of states): 53 min on 32 vCPUs (Intel Xeon).", "r²SCAN+SOC single point with band energies (24 atoms, 36 k-points, bands at 15 k-points): 2.7 min on 16 vCPUs (Intel Xeon).", "Together these used 47 vCPU-hours."]}}